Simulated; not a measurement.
{"formula": "MgZnNiTi3O9", "space_group": "P3", "property": "band gap", "method": {"name": "HSE06, without phonons or spin–orbit coupling", "program": "dft", "known_error": "In our tests on 44 magnetic insulators of 3d metals, HSE06 missed the measured gap, mostly an edge of absorption, by 0.7 eV on average, and was usually too wide."}, "notes": ["Excitations within a partly filled d shell can absorb light far below this gap.", "The remaining notes are on the crystal's structure and ground state.", "r²SCAN+U can choose the wrong magnetic order, or give one to a crystal that really has none."], "caution": "The crystal's structure or ground state is in some doubt; see the notes after the results.", "structure": {"cell": {"a": 5.058, "c": 13.861}, "sites": [["Mg", "1a", 0, 0, 0], ["Mg", "1b", "1/3", "2/3", 0.3322], ["Zn", "1a", 0, 0, 0.7125], ["Zn", "1c", "2/3", "1/3", 0.6578], ["Ni", "1b", "1/3", "2/3", 0.0379], ["Ni", "1c", "2/3", "1/3", 0.3705], ["Ti", "1a", 0, 0, 0.2089], ["Ti", "1a", 0, 0, 0.4971], ["Ti", "1b", "1/3", "2/3", 0.5406], ["Ti", "1b", "1/3", "2/3", 0.8325], ["Ti", "1c", "2/3", "1/3", 0.1638], ["Ti", "1c", "2/3", "1/3", 0.8743], ["O", "3d", 0.0175, 0.6473, 0.9338], ["O", "3d", 0.0201, 0.7049, 0.5988], ["O", "3d", 0.0357, 0.3522, 0.4397], ["O", "3d", 0.3141, 0.0166, 0.1071], ["O", "3d", 0.3518, 0.3141, 0.2665], ["O", "3d", 0.3705, 0.0176, 0.7746]], "relaxed_in": "r²SCAN+U (U = 2.4 eV on Ni and 1.4 eV on Ti)", "starting_structure": "a calculated one from the Materials Project"}, "values": {"band_gap_eV": 4.51, "gap_type": "direct", "valence_top_at": "L", "conduction_bottom_at": "L", "least_direct_gap_eV": 4.51, "sizes_of_the_largest_moments_within_atomic_spheres_μB": {"Ni": 1.71}}, "ground_state": {"method": "r²SCAN+U", "program": "dft", "energy_above_hull_meV_per_atom": 12, "band_gap_eV": 3.46, "magnetic_order": "ferrimagnetic", "kind_of_order_is_decided_in_this_method": false}, "notes_on_the_results": {"notes": ["Both edges belong to the spin of the negative moments.", "The remaining notes are on the crystal's structure and ground state.", "The magnetic order is undecided, since the lowest states are too close to rank with confidence. Its opposed Ni moments are equal, as in an antiferromagnet, and it counts as ferrimagnetic only because no symmetry relates their sites."]}, "run_times": {"this_property": ["HSE06 single point (30 atoms, 32 k-points, spin-polarised): 83 s on 16 vCPUs (AMD EPYC)."]}}